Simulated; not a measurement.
{"formula": "C16H16O2S", "space_group": "P-1", "property": "electric field gradients and quadrupole couplings", "method": {"name": "r²SCAN+rVV10", "program": "dft", "known_error": "In our tests on 74 crystals, 83 quadrupole couplings of various elements lay typically 10% from the measured ones, and within 25% four times in five, though small ones can be far off."}, "notes": ["The gradients are for atoms at rest. Vzz is the tensor's principal value of largest size. A coupling is the size of eQVzz/h, for the isotope's tabulated quadrupole moment Q (Stone, IAEA, INDC(NDS)-0833, 2021). A site's number counts its element's sites in the structure's order.", "Our tests had no ²H. Where water or a CH₃, NH₃ or NH₄ group turns, a measured coupling is an average, and can be far smaller.", "The remaining notes are on the crystal's structure and ground state.", "In a crystal of molecules, the gap in r²SCAN+rVV10 was typically 35 to 45% narrower than by G₀W₀ in our tests."], "caution": "Some of these results are doubtful; see the notes after them.", "values": {"sites": {"C1": {"Vzz_1e21_V_per_m2": 2.38, "asymmetry": 0.33}, "C2": {"Vzz_1e21_V_per_m2": 3.54, "asymmetry": 0.23}, "C3": {"Vzz_1e21_V_per_m2": -1.21, "asymmetry": 0.96}, "C4": {"Vzz_1e21_V_per_m2": -2.61, "asymmetry": 0.7}, "C5": {"Vzz_1e21_V_per_m2": 3.43, "asymmetry": 0.14}, "C6": {"Vzz_1e21_V_per_m2": 2.82, "asymmetry": 0.04}, "C7": {"Vzz_1e21_V_per_m2": 0.67, "asymmetry": 0.28}, "C8": {"Vzz_1e21_V_per_m2": 2.31, "asymmetry": 0.25}, "C9": {"Vzz_1e21_V_per_m2": 3.38, "asymmetry": 0.28}, "C10": {"Vzz_1e21_V_per_m2": 0.77, "asymmetry": 0.32}, "C11": {"Vzz_1e21_V_per_m2": 3.12, "asymmetry": 0.26}, "C12": {"Vzz_1e21_V_per_m2": 2.14, "asymmetry": 0.29}, "C13": {"Vzz_1e21_V_per_m2": 3.53, "asymmetry": 0.9}, "C14": {"Vzz_1e21_V_per_m2": 2.99, "asymmetry": 0.27}, "C15": {"Vzz_1e21_V_per_m2": -1.98, "asymmetry": 0.53}, "C16": {"Vzz_1e21_V_per_m2": 0.74, "asymmetry": 0.68}, "H1": {"Vzz_1e21_V_per_m2": 2.87, "asymmetry": 0.08, "isotope": "2H", "quadrupole_coupling_size_MHz": 0.198, "highest_NQR_line_MHz": 0.153}, "H2": {"Vzz_1e21_V_per_m2": 2.88, "asymmetry": 0.05, "isotope": "2H", "quadrupole_coupling_size_MHz": 0.199, "highest_NQR_line_MHz": 0.152}, "H3": {"Vzz_1e21_V_per_m2": 2.78, "asymmetry": 0.03, "isotope": "2H", "quadrupole_coupling_size_MHz": 0.192, "highest_NQR_line_MHz": 0.145}, "H4": {"Vzz_1e21_V_per_m2": 2.77, "asymmetry": 0.03, "isotope": "2H", "quadrupole_coupling_size_MHz": 0.192, "highest_NQR_line_MHz": 0.145}, "H5": {"Vzz_1e21_V_per_m2": 2.74, "asymmetry": 0.03, "isotope": "2H", "quadrupole_coupling_size_MHz": 0.19, "highest_NQR_line_MHz": 0.144}, "H6": {"Vzz_1e21_V_per_m2": 2.82, "asymmetry": 0.04, "isotope": "2H", "quadrupole_coupling_size_MHz": 0.195, "highest_NQR_line_MHz": 0.148}, "H7": {"Vzz_1e21_V_per_m2": 2.83, "asymmetry": 0.08, "isotope": "2H", "quadrupole_coupling_size_MHz": 0.195, "highest_NQR_line_MHz": 0.151}, "H8": {"Vzz_1e21_V_per_m2": 2.83, "asymmetry": 0.05, "isotope": "2H", "quadrupole_coupling_size_MHz": 0.196, "highest_NQR_line_MHz": 0.149}, "H9": {"Vzz_1e21_V_per_m2": 2.86, "asymmetry": 0.09, "isotope": "2H", "quadrupole_coupling_size_MHz": 0.198, "highest_NQR_line_MHz": 0.153}, "H10": {"Vzz_1e21_V_per_m2": 2.87, "asymmetry": 0.05, "isotope": "2H", "quadrupole_coupling_size_MHz": 0.199, "highest_NQR_line_MHz": 0.151}, "H11": {"Vzz_1e21_V_per_m2": 2.86, "asymmetry": 0.07, "isotope": "2H", "quadrupole_coupling_size_MHz": 0.198, "highest_NQR_line_MHz": 0.152}, "H12": {"Vzz_1e21_V_per_m2": 2.78, "asymmetry": 0.03, "isotope": "2H", "quadrupole_coupling_size_MHz": 0.192, "highest_NQR_line_MHz": 0.146}, "H13": {"Vzz_1e21_V_per_m2": 2.75, "asymmetry": 0.03, "isotope": "2H", "quadrupole_coupling_size_MHz": 0.19, "highest_NQR_line_MHz": 0.144}, "H14": {"Vzz_1e21_V_per_m2": 2.75, "asymmetry": 0.03, "isotope": "2H", "quadrupole_coupling_size_MHz": 0.19, "highest_NQR_line_MHz": 0.144}, "H15": {"Vzz_1e21_V_per_m2": 2.44, "asymmetry": 0.16, "isotope": "2H", "quadrupole_coupling_size_MHz": 0.169, "highest_NQR_line_MHz": 0.133}, "H16": {"Vzz_1e21_V_per_m2": 2.79, "asymmetry": 0.02, "isotope": "2H", "quadrupole_coupling_size_MHz": 0.193, "highest_NQR_line_MHz": 0.146}, "O1": {"Vzz_1e21_V_per_m2": 12.9, "asymmetry": 0.26, "Vzz_axis": "at 45° to the line to its nearest atom, an H", "isotope": "17O", "quadrupole_coupling_size_MHz": 7.97, "highest_NQR_line_MHz": 2.36}, "O2": {"Vzz_1e21_V_per_m2": -12.9, "asymmetry": 0.4, "Vzz_axis": "at 86° to its shortest bond (to C)", "isotope": "17O", "quadrupole_coupling_size_MHz": 7.98, "highest_NQR_line_MHz": 2.32}, "S": {"Vzz_1e21_V_per_m2": -22.6, "asymmetry": 0.85, "isotope": "33S", "quadrupole_coupling_size_MHz": 37.9, "highest_NQR_line_MHz": 21.1}}}, "structure": {"cell": {"a": 7.464, "b": 8.013, "c": 11.378, "alpha": 85.6, "beta": 83.23, "gamma": 71.89}, "sites": [["C", "2i", 0.0401, 0.4417, 0.2149], ["C", "2i", 0.0661, 0.709, 0.0517], ["C", "2i", 0.1128, 0.3067, 0.9075], ["C", "2i", 0.1275, 0.4417, 0.8225], ["C", "2i", 0.2151, 0.4595, 0.1726], ["C", "2i", 0.2299, 0.5946, 0.0912], ["C", "2i", 0.2395, 0.9971, 0.3492], ["C", "2i", 0.237, 0.7051, 0.4436], ["C", "2i", 0.2516, 0.8723, 0.455], ["C", "2i", 0.246, 0.4025, 0.5194], ["C", "2i", 0.2571, 0.5818, 0.5377], ["C", "2i", 0.2781, 0.9176, 0.5656], ["C", "2i", 0.2801, 0.1799, 0.9535], ["C", "2i", 0.2945, 0.7996, 0.6638], ["C", "2i", 0.2893, 0.629, 0.6485], ["C", "2i", 0.307, 0.8654, 0.7815], ["H", "2i", 0.0316, 0.3361, 0.2784], ["H", "2i", 0.0731, 0.8148, -0.0118], ["H", "2i", 0.0937, 1.0476, 0.3258], ["H", "2i", 0.1361, 0.3705, 0.5808], ["H", "2i", 0.168, 0.9525, 0.8141], ["H", "2i", 0.2862, 0.1085, 0.3662], ["H", "2i", 0.2143, 0.6684, 0.3578], ["H", "2i", 0.2136, 0.3947, 0.4294], ["H", "2i", 0.2862, 0.0483, 0.577], ["H", "2i", 0.3416, 0.367, 0.2045], ["H", "2i", 0.3668, 0.6104, 0.0603], ["H", "2i", 0.4053, 0.9431, 0.7733], ["H", "2i", 0.3268, 0.9301, 0.2725], ["H", "2i", 0.3803, 0.3023, 0.5338], ["H", "2i", 0.3685, 0.969, 0.0479], ["H", "2i", 0.3495, 0.7598, 0.8483], ["O", "2i", 0.2453, 0.0575, 0.029], ["O", "2i", 0.4429, 0.1852, 0.9227], ["S", "2i", 0.3486, 0.4628, 0.763]], "relaxed_in": "r²SCAN+rVV10", "starting_structure": "a measured one from the Crystallography Open Database"}, "ground_state": {"method": "r²SCAN+rVV10", "program": "dft", "energy_above_hull_meV_per_atom": 130, "magnetic_order": "none"}, "notes_on_the_results": {"notes": ["By Löwdin's projections, O1's p orbital along the axis of Vzz holds 1.36 electrons, and the two across it 1.74 each on average; O2's p orbital along the axis of Vzz holds 1.80 electrons, and the two across it 1.50 each on average. These counts move charge from anions to cations, so they compare only between sites with like neighbours, and to about 0.03 electron. In our tests such counts followed large changes of a gradient, but not always those of about 10%.", "Where the asymmetry is near 1, Vzz's sign and axis say little.", "The remaining notes are on the crystal's structure and ground state.", "Its volume ends 7% smaller than in the measured structure from which it began. The calculation leaves out thermal and zero-point expansion."]}, "run_times": {"this_property": ["r²SCAN+rVV10 single point with electric field gradients (70 atoms, 75 k-points): 32 s on 16 vCPUs (AMD EPYC).", "r²SCAN+rVV10 single point (70 atoms, 75 k-points): 49 s on 16 vCPUs (AMD EPYC).", "Together these used 22 vCPU-minutes."]}}